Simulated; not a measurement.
{"material": "amorphous Ge₃₈Sb₂₄Se₃₈", "family": "infrared chalcogenide glasses", "design": {"base": "Sb", "second": "Ge", "second_percent": 38, "third": "Se", "third_percent": 38, "fourth": null, "fourth_percent": 0}, "nominal_atomic_percent": {"Ge": 38.0, "Sb": 24.0, "Se": 38.0}, "method": "One cell of this glass, which learned potentials quenched from the melt and DFT then relaxed. One cell's values scatter about the glass's. The melts were cooled under a load, which was chosen to bring six trial glasses near their measured densities. So fast a quench leaves more disorder than a real glass has, and the composition may really crystallise or unmix. VASP then calculated the cells in r²SCAN+rVV10 at one k-point, without spin. A cell counts as relaxed if no force is over 0.15 eV/Å. A learned potential proposes how the ions follow a strain or a field, and directions in which it slides are pinned. That can leave one cell's modulus a fifth too high. The moduli are Voigt's averages, an upper bound. Neighbours are counted within 0.4 Å of the sum of their covalent radii but not across four-membered rings, and their means are over the atoms. The mean bond length averages each kind of bond's median. The formation energy is from the elements' crystals and molecules, whose runs had their own cutoff and k-meshes, with no correction. The electrons' responses are plain r²SCAN's. The spectrum is of independent electrons on a finer mesh, with the empty bands raised by HSE06's shift. Tauc's line is fitted where α is 100,000 to 400,000 per cm. The index is at 1550 nm, from that spectrum alone. The index leaves out the defects' absorption, below the Tauc gap or under 0.25 eV in r²SCAN. A nearly gapless cell's index can be a fifth from the others'.", "check_against_measurements": {"summary": "Against measurements on chalcogenide films and glasses, this method's mean error, and its root-mean-square error in a change, were: density 3% low and 4% (32 cases, and 1 with no value); Young's modulus 14% low and 20% (32 cases); index 7% high and 11% (18 cases); dielectric constant κ 4% high and 24% (8 cases, and 2 with no value); Tauc gap 22% low and 29% (27 cases). Over amorphous materials of all sorts, they were 1% high and 2% for 50 bond lengths, and 1% high and 13% for 53 coordination numbers. Between like materials the Tauc gap did no better than predicting no change. There were too few cases to judge dielectric constant κ. No formation energy or thermal conductivity was compared.", "properties": {"density": {"bar": "met", "least_change_taken_as_resolved": "10%"}, "Young's modulus": {"bar": "missed, with an error in a change of 20%, against a bar of 13% and 44% for predicting no change", "least_change_taken_as_resolved": "22%"}, "refractive index": {"bar": "missed, with an error in a change of 11%, against a bar of 3.5% and 22% for predicting no change", "least_change_taken_as_resolved": "13%"}, "mean bond length": {"bar": "missed, with an error in a change of 2.7% among films, against a bar of 2% and 22% for predicting no change", "least_change_taken_as_resolved": "4%"}, "mean coordination number": {"bar": "missed, with an error in a change of 13% (15% among films), against a bar of 10% and 69% for predicting no change", "least_change_taken_as_resolved": "17%"}}, "failed": {"Tauc gap, between like materials": "an error in a change of 29%, against a bar of 9% and 24% for predicting no change"}}, "atoms_in_the_cell": {"Ge": 38, "Sb": 24, "Se": 38}, "density_g_per_cm3": 5.163, "youngs_modulus_gpa": 30.356, "mean_coordination": 3.06, "mean_bond_length_angstrom": 2.57, "formation_energy_ev_per_atom": -0.046, "bulk_modulus_gpa": 23.725, "shear_modulus_gpa": 11.796, "failures": [], "structure_from_the_learned_potential": {"cubic_cell_side_angstrom": 14.024, "positions_angstrom": {"Ge": [[6.161, 1.273, 11.288], [12.073, 12.032, 4.68], [4.232, 8.921, 10.915], [9.484, 8.716, 4.923], [7.083, 8.554, 5.571], [3.728, 9.911, 3.722], [0.588, 0.321, 5.862], [2.09, 1.928, 7.184], [9.705, 0.342, 12.444], [1.803, 11.067, 4.796], [1.635, 11.333, 12.112], [3.411, 4.09, 10.591], [7.186, 7.902, 2.007], [1.082, 4.435, 9.864], [13.587, 10.047, 5.177], [7.122, 8.231, 8.012], [6.146, 1.759, 13.731], [8.08, 2.675, 2.027], [7.074, 1.161, 5.946], [9.271, 1.379, 8.535], [12.69, 8.538, 2.026], [6.048, 6.966, 4.031], [12.436, 5.813, 9.519], [9.275, 9.894, 11.758], [7.948, 2.744, 10.294], [1.617, 1.011, 11.012], [3.902, 1.697, 10.319], [4.419, 10.441, 7.394], [4.854, 7.706, 8.836], [11.797, 2.413, 10.763], [12.326, 8.854, 12.844], [4.288, 1.186, 1.317], [8.514, 6.175, 8.41], [6.188, 12.182, 8.897], [4.403, 3.106, 4.556], [3.804, 8.005, 0.284], [12.379, 11.308, 13.445], [0.535, 11.201, 8.421]], "Sb": [[4.664, 0.46, 5.09], [11.313, 10.193, 9.686], [10.132, 2.699, 6.156], [10.499, 5.308, 4.213], [6.78, 4.354, 4.123], [1.095, 2.479, 13.198], [10.063, 7.403, 12.613], [13.383, 5.188, 4.544], [3.092, 10.415, 1.184], [5.436, 11.715, 0.209], [7.22, 5.279, 10.645], [3.38, 7.252, 4.121], [6.414, 9.757, 12.307], [9.979, 7.994, 2.318], [5.048, 5.082, 8.784], [13.997, 1.969, 2.529], [7.483, 3.713, 6.806], [2.073, 0.019, 0.483], [2.626, 4.315, 6.123], [6.257, 7.229, 13.627], [9.698, 10.959, 2.177], [10.422, 7.487, 9.771], [11.326, 1.119, 1.818], [5.837, 10.86, 5.075]], "Se": [[1.342, 13.261, 3.83], [7.947, 13.587, 7.55], [13.821, 7.584, 0.188], [3.253, 8.263, 7.184], [7.938, 10.347, 8.811], [0.41, 5.952, 8.169], [13.789, 4.518, 2.079], [13.533, 5.086, 11.539], [0.334, 13.08, 10.847], [10.903, 0.216, 9.787], [2.683, 7.654, 12.202], [3.042, 10.792, 10.105], [0.042, 7.959, 3.902], [6.938, 13.043, 11.174], [8.057, 0.534, 0.608], [7.065, 10.331, 2.153], [3.334, 3.9, 12.973], [3.493, 13.025, 12.574], [3.384, 3.077, 2.408], [10.704, 7.151, 6.205], [0.448, 2.153, 9.077], [9.842, 11.493, 13.567], [4.036, 0.835, 8.118], [6.818, 3.946, 0.262], [12.799, 10.948, 1.866], [13.016, 12.932, 6.997], [11.136, 3.953, 8.792], [9.889, 11.029, 5.375], [2.846, 6.397, 1.701], [10.358, 3.553, 1.707], [13.628, 9.148, 7.328], [13.118, 2.068, 5.006], [13.476, 9.105, 10.749], [12.075, 0.689, 13.42], [5.481, 13.742, 2.768], [9.61, 2.874, 12.04], [2.527, 11.939, 6.907], [8.966, 0.984, 4.463]]}}, "structure_relaxed_by_dft": {"cubic_cell_side_angstrom": 14.082, "positions_angstrom": {"Ge": [[6.204, 1.241, 11.284], [12.18, 12.11, 4.666], [4.204, 8.924, 10.994], [9.514, 8.807, 5.07], [7.09, 8.737, 5.714], [3.764, 10.006, 3.771], [0.634, 0.327, 5.893], [2.085, 2.027, 7.179], [9.786, 0.258, 12.493], [1.799, 11.12, 4.816], [1.567, 11.366, 12.166], [3.429, 4.081, 10.766], [7.188, 7.985, 2.079], [1.137, 4.457, 9.941], [13.631, 10.03, 5.121], [7.184, 8.266, 8.142], [6.225, 1.72, 13.706], [8.07, 2.657, 2.012], [7.115, 1.18, 5.963], [9.349, 1.326, 8.582], [12.652, 8.454, 2.013], [6.138, 7.049, 4.186], [12.56, 5.86, 9.557], [9.295, 10.044, 11.572], [8.021, 2.692, 10.306], [1.596, 1.007, 11.009], [3.909, 1.684, 10.384], [4.454, 10.419, 7.53], [4.906, 7.704, 8.946], [11.873, 2.419, 10.862], [12.281, 8.908, 12.834], [4.38, 1.188, 1.249], [8.638, 6.198, 8.358], [6.232, 12.281, 8.969], [4.471, 3.23, 4.482], [3.781, 8.021, 0.332], [12.265, 11.385, 13.427], [0.484, 11.201, 8.387]], "Sb": [[4.685, 0.555, 5.054], [11.488, 10.391, 9.681], [10.131, 2.749, 6.309], [10.366, 5.288, 4.127], [6.946, 4.469, 4.151], [1.105, 2.425, 13.274], [10.004, 7.509, 12.37], [13.395, 4.975, 4.722], [3.125, 10.455, 1.236], [5.486, 11.702, 0.199], [7.35, 5.217, 10.679], [3.449, 7.323, 4.153], [6.407, 9.707, 12.388], [9.951, 7.931, 2.512], [5.089, 5.064, 8.965], [14.023, 2.006, 2.485], [7.439, 3.749, 6.859], [2.157, 14.055, 0.446], [2.465, 4.36, 5.868], [6.259, 7.241, 13.762], [9.752, 10.994, 2.172], [10.579, 7.642, 9.566], [11.324, 1.186, 1.855], [5.811, 11.0, 5.183]], "Se": [[1.473, 13.356, 3.87], [8.032, 13.625, 7.549], [13.659, 7.49, 0.134], [3.309, 8.229, 7.262], [8.022, 10.376, 9.028], [0.488, 5.983, 8.237], [13.878, 4.563, 2.209], [13.649, 5.185, 11.603], [0.32, 13.139, 10.85], [11.07, 0.248, 9.789], [2.628, 7.694, 12.312], [3.053, 10.822, 10.191], [14.007, 7.87, 3.907], [7.022, 13.084, 11.219], [8.111, 0.479, 0.527], [7.078, 10.401, 2.177], [3.309, 3.957, 13.147], [3.562, 13.011, 12.606], [3.489, 3.103, 2.301], [10.71, 7.171, 6.268], [0.444, 2.197, 9.09], [9.709, 11.509, 13.623], [4.028, 0.94, 8.13], [6.816, 3.929, 0.193], [12.696, 10.879, 1.791], [13.073, 12.953, 6.964], [11.221, 3.989, 8.917], [9.941, 11.156, 5.357], [2.863, 6.421, 1.794], [10.358, 3.644, 1.641], [13.805, 9.145, 7.261], [13.11, 2.041, 4.993], [13.575, 9.267, 10.821], [12.124, 0.683, 13.556], [5.544, 13.832, 2.773], [9.663, 2.811, 12.095], [2.528, 11.944, 6.959], [9.059, 1.04, 4.555]]}}, "run_times": ["melt and quench on a learned NEP in LAMMPS, and an anneal on PET-MAD-S 1.6, 6 runs (100 atoms): 1,256 to 1,681 s each on 4 vCPUs (AMD EPYC).", "r²SCAN+rVV10 relaxation in VASP, 6 runs (100 atoms): 666 to 1,062 s each on 16 vCPUs (AMD EPYC, Intel Xeon).", "r²SCAN response to a field in VASP, 4 runs (100 atoms): 1,092 to 3,518 s each on 16 vCPUs (AMD EPYC, Intel Xeon).", "r²SCAN+rVV10 force constants in VASP, 4 runs (100 atoms): 456 to 1,213 s each on 16 vCPUs (AMD EPYC, Intel Xeon).", "r²SCAN+rVV10 elastic constants in VASP, 6 runs (100 atoms): 649 to 1,592 s each on 16 vCPUs (AMD EPYC, Intel Xeon).", "HSE06 levels in VASP, 4 runs (100 atoms): 176 to 429 s each on 16 vCPUs (AMD EPYC).", "r²SCAN optical spectrum in VASP, 4 runs (100 atoms): 357 to 539 s each on 16 vCPUs (AMD EPYC, Intel Xeon)."]}